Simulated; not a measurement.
{"formula": "LiInAl2Cl8", "space_group": "P-3m1", "property": "electric field gradients and quadrupole couplings", "method": {"name": "r²SCAN+rVV10", "program": "dft", "known_error": "In our tests on 74 crystals, 83 quadrupole couplings of various elements lay typically 10% from the measured ones, and within 25% four times in five, though small ones can be far off."}, "notes": ["The gradients are for atoms at rest. Vzz is the tensor's principal value of largest size. A coupling is the size of eQVzz/h, for the isotope's tabulated quadrupole moment Q (Stone, IAEA, INDC(NDS)-0833, 2021). A site's number counts its element's sites in the structure's order.", "Spin–orbit coupling is left out, which can move the gradients at and beside In. In our tests it moved some heavy elements' by next to nothing, and Bi's in Bi₂Se₃ by over half.", "The remaining notes are on the crystal's structure and ground state.", "The gap of a halide in r²SCAN+rVV10 is typically 25 to 35% too narrow, by our tests."], "structure": {"cell": {"a": 6.925, "c": 8.319}, "sites": [["Li", "1a", 0, 0, 0], ["In", "1b", 0, 0, 0.5], ["Al", "2d", "1/3", "2/3", 0.2831], ["Cl", "2d", "1/3", "2/3", 0.5384], ["Cl", "6i", 0.1655, 0.8345, 0.1931]], "relaxed_in": "r²SCAN+rVV10", "starting_structure": "a calculated one from the Alexandria database"}, "values": {"sites": {"Li": {"Vzz_1e21_V_per_m2": 0.037, "asymmetry": 0.0, "isotope": "7Li", "quadrupole_coupling_size_MHz": 0.036, "highest_NQR_line_MHz": 0.018}, "In": {"Vzz_1e21_V_per_m2": -3.52, "asymmetry": 0.0, "isotope": "115In", "quadrupole_coupling_size_MHz": 65.8, "highest_NQR_line_MHz": 11.0}, "Al": {"Vzz_1e21_V_per_m2": -0.94, "asymmetry": 0.0, "isotope": "27Al", "quadrupole_coupling_size_MHz": 3.34, "highest_NQR_line_MHz": 1.0}, "Cl1": {"Vzz_1e21_V_per_m2": 11.6, "asymmetry": 0.0, "Vzz_axis": "along c (towards a neighbouring Al)", "isotope": "35Cl", "quadrupole_coupling_size_MHz": 22.8, "highest_NQR_line_MHz": 11.4}, "Cl2": {"Vzz_1e21_V_per_m2": 12.6, "asymmetry": 0.3, "Vzz_axis": "towards a neighbouring Al", "isotope": "35Cl", "quadrupole_coupling_size_MHz": 24.8, "highest_NQR_line_MHz": 12.6}}}, "ground_state": {"method": "r²SCAN+rVV10", "program": "dft", "energy_above_hull_meV_per_atom": 49, "magnetic_order": "none"}, "notes_on_the_results": {"notes": ["By Löwdin's projections, Cl1's p orbital along the axis of Vzz holds 1.69 electrons, and the two across it 1.89 each on average; Cl2's p orbital along the axis of Vzz holds 1.71 electrons, and the two across it 1.90 each on average. These counts move charge from anions to cations, so they compare only between sites with like neighbours, and to about 0.03 electron. In our tests an imbalance of under 0.2 electron followed the gradient poorly."]}, "run_times": {"this_property": ["r²SCAN+rVV10 single point with electric field gradients (12 atoms, 144 k-points): 20 s on 4 vCPUs (Intel Xeon).", "r²SCAN+rVV10 single point (12 atoms, 144 k-points): 26 s on 4 vCPUs (Intel Xeon).", "Together these used 3.1 vCPU-minutes."]}}